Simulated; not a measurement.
{"formula": "Sr3Fe2RuO9", "space_group": "P-3m1", "property": "magnetic moments under pressure", "method": {"name": "r²SCAN+U (U = 2.5 eV on Fe), from cells of slightly less and more volume with the shape and atoms relaxed, at 0 K", "program": "dft", "known_error": "In our tests of r²SCAN on three strongly magnetic metals, the net moment's fall with pressure was within 12% of the measured one in two of them, but three times too small in YFe₂, and in 29 crystals whose d ln m/d ln V was 1 or more, another meta-GGA found no magnetic order in half, and typically differed by a factor of two in the rest."}, "notes": ["The remaining notes are on the crystal's structure and ground state.", "r²SCAN+U can choose the wrong magnetic order, or give one to a crystal that really has none."], "caution": "The crystal's structure or ground state is in some doubt; see the notes after the results.", "structure": {"cell": {"a": 5.513, "c": 6.772}, "sites": [["Sr", "1a", 0, 0, 0], ["Sr", "2d", "1/3", "2/3", 0.3293], ["Fe", "2d", "1/3", "2/3", 0.838], ["Ru", "1b", 0, 0, 0.5], ["O", "3e", 0.5, 0, 0], ["O", "6i", 0.1655, 0.8345, 0.665]], "relaxed_in": "r²SCAN+U (U = 2.5 eV on Fe)", "starting_structure": "a calculated one from the Alexandria database"}, "values": {"log_moment_slope_with_log_volume": 0.24, "hydrostatic_bulk_modulus_GPa": 168}, "ground_state": {"method": "r²SCAN+U", "program": "dft", "energy_above_hull_meV_per_atom": 17, "magnetic_order": "ferrimagnetic"}, "notes_on_the_results": {"notes": ["With 2% less and more volume (steps of 0.02 in ln V), and the shape and atoms relaxed, in the same magnetic order, the pressure changes by +3.52 and −3.21 GPa, which is a bulk modulus of 168 GPa. Each 1% of volume changes a by 0.33% and c by 0.34%.", "The integral of the spin density's size, which is 0.74 μB per atom, changes by −0.48% when squeezed and by +0.49% when stretched, so d ln m/d ln V is 0.24. The net moment doesn't change.", "The remaining notes are on the crystal's structure and ground state.", "The crystal comes out as a metal with its U, which suits insulators: a U favours moments, and an order of charges or orbitals that would open a gap can be missed.", "The ground state leaves out spin–orbit coupling, which is strong on Ru, and can change or remove the moments, and with them the order and any gap."]}, "run_times": {"this_property": ["r²SCAN+U relaxation in a fixed cell, 5 runs (15 atoms, 486 k-points, spin-polarised): from 20 s (1 step) to 44 s (5 steps) on 16 vCPUs (AMD EPYC), summing to 2.6 min."]}}